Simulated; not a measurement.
{"formula": "C15H12N4O4", "space_group": "P-1", "property": "spin–orbit splittings at the band edges", "method": {"name": "r²SCAN with spin–orbit coupling", "program": "dft", "known_error": "In our tests on 11 semiconductors with no atom heavier than tellurium, r²SCAN's split-off energies were typically 5% under the measured ones (in Carrier and Wei, arXiv:cond-mat/0403409), while its gaps are usually too narrow, and its spin splittings have had only one test against measurement (Sakano et al., arXiv:1205.3005)."}, "notes": ["The bands, and so the gap, were made self-consistent with spin–orbit coupling, with no atom moved.", "The crystal has an inversion, which with time reversal keeps every level twofold, so no band's spins are split.", "Coordinates of k are in the reciprocal axes of the conventional cell.", "The remaining notes are on the crystal's structure and ground state.", "In a crystal of molecules, the gap in r²SCAN+rVV10 was typically 35 to 45% narrower than by G₀W₀ in our tests."], "values": {"r²SCAN_gap_without_the_coupling_eV": 2.61, "r²SCAN_gap_with_the_coupling_eV": 2.61, "valence_top_at": "zone-boundary point k = (0, 0, 0.5)", "conduction_bottom_at": "near k = (−0.27, 0.25, 0.33)", "valence_spin_splitting_meV": 0, "valence_spin_splitting_coefficient_α_eV_Å": 0, "conduction_spin_splitting_meV": 0, "conduction_spin_splitting_coefficient_α_eV_Å": 0}, "structure": {"cell": {"a": 7.778, "b": 8.24, "c": 10.601, "alpha": 102.2, "beta": 92.69, "gamma": 105.77}, "sites": [["C", "2i", -0.0028, 0.0826, 0.1976], ["C", "2i", 0.0358, 0.383, 0.2962], ["C", "2i", 0.0974, 0.7039, 0.3803], ["C", "2i", 0.0979, 0.2365, 0.279], ["C", "2i", 0.1293, 0.6338, 0.7721], ["C", "2i", 0.1387, 0.5497, 0.3835], ["C", "2i", 0.1943, 0.8559, 0.4675], ["C", "2i", 0.2256, 0.7915, 0.8508], ["C", "2i", 0.2428, 0.3426, 0.0139], ["C", "2i", 0.2797, 0.5585, 0.4738], ["C", "2i", 0.341, 0.5124, 0.1083], ["C", "2i", 0.3632, 0.8146, 0.1821], ["C", "2i", 0.3704, 0.7172, 0.5551], ["C", "2i", 0.4242, 0.3102, 0.722], ["C", "2i", 0.4858, 0.5267, 0.1903], ["H", "2i", -0.0086, 0.708, 0.3124], ["H", "2i", 0.0406, 0.9663, 0.1776], ["H", "2i", 0.1642, 0.9777, 0.4693], ["H", "2i", 0.1837, 0.5247, 0.7614], ["H", "2i", 0.1577, 0.6322, 0.0542], ["H", "2i", 0.2256, 0.2398, 0.3259], ["H", "2i", 0.2338, 0.0552, 0.9271], ["H", "2i", 0.3143, 0.4441, 0.4869], ["H", "2i", 0.356, 0.8136, 0.9034], ["H", "2i", 0.4335, 0.0556, 0.6688], ["H", "2i", 0.4793, 0.7282, 0.6274], ["H", "2i", 0.469, 0.586, 0.8106], ["O", "2i", 0.0971, 0.3327, 0.9544], ["O", "2i", 0.2944, 0.2837, 0.6408], ["O", "2i", 0.3237, 0.2275, 0.0062], ["O", "2i", 0.3145, 0.9419, 0.1744], ["N", "2i", 0.1608, 0.9281, 0.8642], ["N", "2i", 0.2775, 0.6504, 0.107], ["N", "2i", 0.3286, 0.8634, 0.5537], ["N", "2i", 0.4937, 0.1759, 0.7337]], "relaxed_in": "r²SCAN+rVV10", "starting_structure": "a measured one from the Crystallography Open Database"}, "ground_state": {"method": "r²SCAN+rVV10", "program": "dft", "energy_above_hull_meV_per_atom": 197, "magnetic_order": "none"}, "notes_on_the_results": {"notes": ["Without the coupling, neither edge is a threefold level that lies clear of the other bands, so no split-off energy is given.", "The remaining notes are on the crystal's structure and ground state.", "Its volume ends 5% smaller than in the measured structure from which it began. The calculation leaves out thermal and zero-point expansion."]}, "run_times": {"this_property": ["r²SCAN single point, 2 runs (70 atoms): 21 s (18 k-points) and 39 s (75 k-points) on 16 vCPUs (Intel Xeon).", "r²SCAN single point with band energies, 3 runs (70 atoms, 18 k-points): from 24 s (bands at 30 k-points) to 47 s (bands at 45 k-points) on 16 vCPUs (Intel Xeon), summing to 1.9 min.", "r²SCAN+SOC single point with band energies (70 atoms, 18 k-points, with a search for the band edges over many further k-points): 46 s on 16 vCPUs (Intel Xeon).", "Together these used 59 vCPU-minutes."]}}